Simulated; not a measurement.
{"formula": "Bi4TeS5", "space_group": "C2/m", "property": "effective masses", "method": {"name": "r²SCAN+rVV10 without spin–orbit coupling or phonons, as the bare bands' conductivity masses, averaged over each edge's carriers at 300 K", "program": "The DFT code and BoltzTraP2 26.3.1", "known_error": "In our tests on two lead chalcogenides, of whose gaps spin–orbit coupling takes much, masses without it were about four times the measured ones or more."}, "notes": ["A carrier's mass is the harmonic mean over directions.", "The distance to the next band is the least at one k-point, among the states within 0.1 eV of the edge.", "Coordinates of k are in the reciprocal axes of the conventional cell.", "The remaining notes are on the crystal's structure and ground state.", "The ground state's two gaps alone don't show whether spin–orbit coupling has inverted the bands.", "Without spin–orbit coupling, the gap in r²SCAN+rVV10 of a compound of Pb, Bi or Po can be far wider than the real one, as it is in PbTe and Bi₂Te₃.", "With spin–orbit coupling a gap in r²SCAN+rVV10 is usually too narrow, unless the bands are inverted, so it needn't be nearer the real one than the gap without."], "caution": "Some of these results are doubtful; see the notes after them.", "values": {"electron_mass_mₑ": 0.18, "electron_masses_by_direction_mₑ": {"along c": 0.099, "along b": 0.16, "normal to the bc plane": 1.7}, "electron_density_of_states_mass_mₑ": 0.68, "effective_density_of_conduction_states_at_300_K_per_cm3": 1.4e+19, "conduction_bottom_at": "Γ", "distance_to_the_next_conduction_band_eV": 0.04, "hole_mass_mₑ": 0.45, "hole_masses_by_direction_mₑ": {"along a": 0.18, "along b": 1.7, "normal to the ab plane": 3.0}, "hole_density_of_states_mass_mₑ": 1.9, "effective_density_of_valence_states_at_300_K_per_cm3": 6.7e+19, "valence_top_at": "zone-boundary point k = (1, 0, 0)", "distance_to_the_next_valence_band_eV": 0.08}, "structure": {"cell": {"a": 17.809, "b": 4.118, "c": 8.388, "beta": 105.87}, "sites": [["Bi", "4i", 0.186, 0, 0.1182], ["Bi", "4i", 0.4797, 0, 0.7108], ["Te", "2a", 0, 0, 0], ["S", "2c", 0, 0, 0.5], ["S", "4i", 0.338, 0, 0.1209], ["S", "4i", 0.3309, 0, 0.6523]], "relaxed_in": "r²SCAN+rVV10", "starting_structure": "a calculated one from the Alexandria database"}, "ground_state": {"method": "r²SCAN+rVV10", "program": "dft", "energy_above_hull_meV_per_atom": 134, "magnetic_order": "none"}, "notes_on_the_results": {"notes": ["Spin–orbit coupling, which is left out, takes much of HSE06's gap, so the real masses may be far from these, and even several times lighter.", "HSE06 puts the valence top at Γ, so the holes' masses may differ from these.", "Spin–orbit coupling may invert these bands, which would make these masses false.", "The interpolation failed our checks on a uniform k-mesh of 200 points, so these masses are from one of 525, with any finer points near the band edges."]}, "run_times": {"this_property": ["r²SCAN+rVV10 single point with band energies, 11 runs (10 atoms, 96 k-points): from 8 s (bands at 144 k-points) to 25 s (bands at 775 k-points) on 16 vCPUs (AMD EPYC), summing to 3.0 min.", "BoltzTraP2, band interpolation and Boltzmann transport (10 atoms, 5 bands, 580 irreducible k-points): 5 s on 4 vCPUs (Intel Xeon).", "BoltzTraP2, band interpolation and Boltzmann transport (10 atoms, 5 bands, 2,176 irreducible k-points): 2.6 min on 32 vCPUs (AMD EPYC).", "Together these used 2.2 vCPU-hours."]}}